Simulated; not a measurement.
{"formula": "Mg6In5Sb", "space_group": "P2/m", "property": "electric field gradients and quadrupole couplings", "method": {"name": "r²SCAN", "program": "dft", "known_error": "In our tests on 74 crystals, 83 quadrupole couplings of various elements lay typically 10% from the measured ones, and within 25% four times in five, though small ones can be far off."}, "notes": ["The gradients are for atoms at rest. Vzz is the tensor's principal value of largest size. A coupling is the size of eQVzz/h, for the isotope's tabulated quadrupole moment Q (Stone, IAEA, INDC(NDS)-0833, 2021). A site's number counts its element's sites in the structure's order.", "Spin–orbit coupling is left out, which can move the gradients at and beside In and Sb. In our tests it moved some heavy elements' by next to nothing, and Bi's in Bi₂Se₃ by over half."], "caution": "Some of these results are doubtful; see the notes after them.", "structure": {"cell": {"a": 5.422, "b": 6.528, "c": 7.807, "beta": 93.47}, "sites": [["Mg", "2i", 0, 0.2493, 0], ["Mg", "4o", 0.3366, 0.2493, 0.6653], ["In", "1d", 0.5, 0, 0], ["In", "2m", 0.1649, 0, 0.3319], ["In", "2n", 0.1592, 0.5, 0.3368], ["Sb", "1e", 0.5, 0.5, 0]], "relaxed_in": "r²SCAN", "starting_structure": "a calculated one from the Alexandria database"}, "values": {"sites": {"Mg1": {"Vzz_1e21_V_per_m2": 0.28, "asymmetry": 0.93, "isotope": "25Mg", "quadrupole_coupling_size_MHz": 1.35, "highest_NQR_line_MHz": 0.362}, "Mg2": {"Vzz_1e21_V_per_m2": 0.22, "asymmetry": 0.24, "isotope": "25Mg", "quadrupole_coupling_size_MHz": 1.05, "highest_NQR_line_MHz": 0.313}, "In1": {"Vzz_1e21_V_per_m2": 9.53, "asymmetry": 0.67, "isotope": "115In", "quadrupole_coupling_size_MHz": 178, "highest_NQR_line_MHz": 28.5}, "In2": {"Vzz_1e21_V_per_m2": -4.2, "asymmetry": 0.22, "isotope": "115In", "quadrupole_coupling_size_MHz": 78.3, "highest_NQR_line_MHz": 13.0}, "In3": {"Vzz_1e21_V_per_m2": -6.54, "asymmetry": 0.18, "isotope": "115In", "quadrupole_coupling_size_MHz": 122, "highest_NQR_line_MHz": 20.3}, "Sb": {"Vzz_1e21_V_per_m2": -7.39, "asymmetry": 0.82, "Vzz_axis": "at 45° to its shortest bond (to Mg)", "isotope": "121Sb", "quadrupole_coupling_size_MHz": 97.1, "highest_NQR_line_MHz": 26.4}}}, "ground_state": {"method": "r²SCAN", "program": "dft", "energy_above_hull_meV_per_atom": 77, "magnetic_order": "none"}, "notes_on_the_results": {"notes": ["By Löwdin's projections, Sb's p orbital along the axis of Vzz holds 1.50 electrons, and the two across it 1.24 each on average. These counts move charge from anions to cations, so they compare only between sites with like neighbours, and to about 0.03 electron. In our tests such counts followed large changes of a gradient, but not always those of about 10%.", "At Mg1, Mg2, In1, In2 and In3, a coarser mesh of k-points may change the gradient by up to a quarter, or by 0.04 × 10²¹ V/m² where it is small.", "Where the asymmetry is near 1, Vzz's sign and axis say little."]}, "run_times": {"this_property": ["r²SCAN single point with electric field gradients, 2 runs (12 atoms): 18 s (324 k-points) and 34 s (672 k-points) on 16 vCPUs (Intel Xeon).", "r²SCAN single point (12 atoms, 324 k-points): 23 s on 16 vCPUs (Intel Xeon).", "Together these used 20 vCPU-minutes."]}}